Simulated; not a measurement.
{"formula": "Sc2Fe5ZnB2", "space_group": "P4/mbm", "property": "electric field gradients and quadrupole couplings", "method": {"name": "r²SCAN", "program": "dft", "known_error": "In our tests on 74 crystals, none a known magnet or with a U, 83 quadrupole couplings lay typically 10% from the measured ones, but small ones can be far off, and in four salts with nearly degenerate d orbitals Fe's Mössbauer splittings were mostly 1.6 to 3 times too large."}, "notes": ["The gradients are for atoms at rest. Vzz is the tensor's principal value of largest size. A coupling is the size of eQVzz/h, for the isotope's tabulated quadrupole moment Q (Stone, IAEA, INDC(NDS)-0833, 2021). A site's number counts its element's sites in the structure's order.", "The gradients are those of the magnetic state, whose order, uneven filling of the orbitals or slight distortion can give a site a gradient or an asymmetry that the structure's symmetry forbids. Where it makes a site's atoms differ, the largest is given. An NQR line leaves out the hyperfine field of that order, which would split it.", "The remaining notes are on the crystal's structure and ground state.", "r²SCAN puts the magnetic metals Cr, Fe and Co too low in energy beside many of their compounds, so one that has been made can seem unstable, most of all where that element is among its competing phases.", "r²SCAN can give a metal moments that are too large, or that the real one lacks, and can choose the wrong order."], "caution": "Some of these results are doubtful; see the notes after them.", "structure": {"cell": {"a": 8.636, "c": 3.202}, "sites": [["Sc", "4g", 0.1763, 0.6763, 0], ["Fe", "2c", 0, 0.5, 0.5], ["Fe", "8j", 0.0678, 0.2243, 0.5], ["Zn", "2a", 0, 0, 0], ["B", "4g", 0.3815, 0.8815, 0]], "relaxed_in": "r²SCAN", "starting_structure": "a calculated one from the Alexandria database"}, "values": {"sites": {"Sc": {"Vzz_1e21_V_per_m2": 1.23, "asymmetry": 0.97, "isotope": "45Sc", "quadrupole_coupling_size_MHz": 6.55, "highest_NQR_line_MHz": 1.26}, "Fe1": {"Vzz_1e21_V_per_m2": -4.86, "asymmetry": 0.77}, "Fe2": {"Vzz_1e21_V_per_m2": 2.35, "asymmetry": 0.37}, "Zn": {"Vzz_1e21_V_per_m2": 1.78, "asymmetry": 0.0, "isotope": "67Zn", "quadrupole_coupling_size_MHz": 5.26, "highest_NQR_line_MHz": 1.58}, "B": {"Vzz_1e21_V_per_m2": -0.46, "asymmetry": 0.47, "Vzz_axis": "along c", "isotope": "11B", "quadrupole_coupling_size_MHz": 0.451, "highest_NQR_line_MHz": 0.234}}}, "ground_state": {"method": "r²SCAN", "program": "dft", "energy_above_hull_meV_per_atom": 185, "magnetic_order": "ferromagnetic"}, "notes_on_the_results": {"notes": ["By Löwdin's projections, B's p orbital along the axis of Vzz holds 1.00 electrons, and the two across it 0.97 each on average. These counts move charge from anions to cations, so they compare only between sites with like neighbours, and to about 0.03 electron. In our tests an imbalance of under 0.2 electron followed the gradient poorly.", "At Sc, Fe1, Fe2 and Zn, a coarser mesh of k-points may change the gradient by up to a quarter, or by 0.04 × 10²¹ V/m² where it is small.", "Where the asymmetry is near 1, Vzz's sign and axis say little."]}, "run_times": {"this_property": ["r²SCAN single point with electric field gradients, 2 runs (20 atoms, spin-polarised): 88 s (352 k-points) and 2.0 min (792 k-points) on 16 vCPUs (Intel Xeon).", "r²SCAN single point (20 atoms, 400 k-points, spin-polarised): 86 s on 16 vCPUs (Intel Xeon).", "Together these used 79 vCPU-minutes."]}}